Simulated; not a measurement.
{"formula": "LaMnRuGe2", "space_group": "I-4m2", "property": "Mössbauer parameters", "of": {"nucleus": "99Ru"}, "method": {"name": "r²SCAN", "program": "dft", "known_error": "In our tests its isomer shifts missed 11 measured ones by 0.06 mm/s on average, of a range of 1.9."}, "notes": ["The parameters are for atoms at rest. Velocities are for the γ ray of 89.4 keV. The coupling is eQVzz, for the excited level's tabulated quadrupole moment Q of +231 mb (Stone, IAEA, INDC(NDS)-0833, 2021).", "The hyperfine field rests on the calculated magnetic order, leaves out its orbital and dipolar parts, which can be as large, and isn't given as a value. In our tests on two oxides, with parallel spins, it was 0.9 and 2.9 times the measured one.", "The isomer shift is against Ru metal, from the density at the nucleus by a straight line that is fitted to the measured shifts of 11 sites. Four of those are complex ions, which we calculated in salts of our own choice. We haven't compared this nucleus's calculated couplings with measured ones.", "The gradients are those of the magnetic state, whose order, uneven filling of the orbitals or slight distortion can give a site a gradient or an asymmetry that the structure's symmetry forbids.", "The remaining notes are on the crystal's structure and ground state.", "r²SCAN can give a metal moments that are too large, or that the real one lacks, and can choose the wrong order."], "structure": {"cell": {"a": 4.141, "c": 10.987}, "sites": [["La", "2a", 0, 0, 0], ["Mn", "2c", 0, 0.5, 0.25], ["Ru", "2d", 0, 0.5, 0.75], ["Ge", "4e", 0, 0, 0.3752]], "relaxed_in": "r²SCAN", "starting_structure": "a calculated one from the Open Quantum Materials Database"}, "values": {"sites": {"Ru": {"isomer_shift_mm_per_s": -0.43, "quadrupole_coupling_mm_per_s": -0.11, "Vzz_1e21_V_per_m2": -1.36, "asymmetry": 0, "Vzz_axis": "along c", "contact_hyperfine_field_T": null}}}, "ground_state": {"method": "r²SCAN", "program": "dft", "energy_above_hull_meV_per_atom": 17, "magnetic_order": "ferromagnetic"}, "notes_on_the_results": {"notes": ["At Ru the calculation gives a contact hyperfine field of −16.6 T, counted as positive along the crystal's net spin moment.", "By Löwdin's projections, Ru's d orbitals hold 7.47 electrons, and dxy + dx²−y² − (dxz + dyz)/2 − dz² is −0.07, with z along the axis of Vzz. These counts move charge from anions to cations, so they compare only between sites with like neighbours, and to about 0.03 electron. A positive imbalance makes Vzz more positive, but uneven p orbitals, which aren't counted, often outweigh it."]}, "run_times": {"this_property": ["r²SCAN single point with electric field gradients (5 atoms, 4,000 k-points, spin-polarised): 58 s on 16 vCPUs (AMD EPYC).", "r²SCAN single point with electric field gradients (5 atoms, 1,944 k-points, spin-polarised): 88 s on 4 vCPUs (AMD EPYC).", "r²SCAN single point (5 atoms, 1,152 k-points, spin-polarised): 75 s on 4 vCPUs (AMD EPYC).", "Together these used 26 vCPU-minutes."]}}